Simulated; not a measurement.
{"formula": "SnO2", "space_group": "P4_2/mnm", "property": "the optical frequencies, with the atoms that move in each", "method": {"name": "lattice dynamics at Γ, starting from the crystal as relaxed in r²SCAN+D3", "program": "our DFT code", "run_in": "r²SCAN+D3", "as_run": ["Our DFT code calculated the vibrations at Γ by perturbation theory in r²SCAN+D3, for the relaxed crystal."], "in_general": "The harmonic frequencies at the zone centre of the primitive cell are calculated in the ground state's own method and magnetic order, for a metal or an insulator. They leave out the longitudinal shift, anharmonicity and the rest of the zone, so they can't show that a crystal is stable. Against 15 or more crystals' measurements, r²SCAN's and HSE06's highest frequency was typically 2 or 3% off, more if soft. Our DFT code gives the force constants, or VASP the forces on displaced atoms, from which our own scripts take them. The scripts impose the crystal's symmetry and the acoustic sum rule, and find the modes."}, "notes": ["Our DFT code calculated the vibrations at Γ by perturbation theory in r²SCAN+D3, for the relaxed crystal."], "values": {"lowest_optical_vibration_at_Γ_in_cm⁻¹": 114, "highest_vibration_at_Γ_without_the_longitudinal_shift_in_cm⁻¹": 772}, "structure": {"cell": {"a": 4.747, "c": 3.196}, "sites": [["Sn", "2a", 0, 0, 0], ["O", "4f", 0.3058, 0.3058, 0]], "relaxed_in": "r²SCAN+D3", "starting_structure": "a measured one from the Crystallography Open Database"}, "notes_on_the_results": {"notes": ["Optical vibrations at Γ in cm⁻¹, each with the element that has the largest share of its kinetic energy: 114 (100% O), 152 (92% Sn), 241 (×2, 74% O), 287 (×2, 88% Sn), 374 (100% O), 465 (79% O), 470 (×2, 100% O), 568 (92% O), 607 (×2, 93% O), 632 (100% O), 772 (100% O). In a polar crystal these are the transverse frequencies.", "Each element's frequency in cm⁻¹, if one of its atoms moved in every primitive cell, all in step, with the other atoms held, as a root mean square over sites and directions: Sn 232 and O 487. That leaves out the forces between an atom and its own copies, the nearest 3.2 Å away, so an atom that moved alone could be far faster. The root mean square of all the frequencies at Γ, with the three acoustic ones as zero, is 420 cm⁻¹."]}, "run_times": {"this_calculation": ["Our DFT code, r²SCAN+D3 DFPT Γ-point phonons with their ground state (6 atoms, 192 k-points): 44 s on 4 vCPUs (Intel Xeon)."]}}